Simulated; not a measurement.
{"formula": "LaAgSe2", "space_group": "Cc", "property": "effective masses", "method": {"name": "r²SCAN+rVV10 without spin–orbit coupling or phonons, as the bare bands' conductivity masses, averaged over each edge's carriers at 300 K", "program": "The DFT code and BoltzTraP2 26.3.1", "known_error": "In our tests against HSE06 with spin–orbit coupling, r²SCAN's mean masses were 8% off for the electrons of 12 semiconductors and 13% off for the holes of nine, which were mostly too light."}, "notes": ["A carrier's mass is the harmonic mean over directions.", "The distance to the next band is the least at one k-point, among the states within 0.1 eV of the edge.", "Coordinates of k are in the reciprocal axes of the conventional cell.", "The remaining notes are on the crystal's structure and ground state.", "r²SCAN+rVV10 puts Cu's and Ag's filled d levels too high, so such a compound's gap is typically 0.6 to 1.1 eV too narrow, and can close."], "caution": "The crystal's structure or ground state is in some doubt; see the notes after the results.", "structure": {"cell": {"a": 8.464, "b": 8.296, "c": 7.545, "beta": 123.3}, "sites": [["Ag", "4a", 0, 0.1503, 0], ["La", "4a", 0.1309, 0.3711, 0.6049], ["Se", "4a", 0.3656, 0.3759, 0.083], ["Se", "4a", 0.3828, 0.1099, 0.6328]], "relaxed_in": "r²SCAN+rVV10", "starting_structure": "a calculated one from the Alexandria database"}, "values": {"electron_mass_mₑ": 0.42, "electron_masses_by_direction_mₑ": {"at 9° from the normal to the ab plane": 0.28, "at 9° from a": 0.49, "along b": 0.6}, "electron_density_of_states_mass_mₑ": 0.43, "effective_density_of_conduction_states_at_300_K_per_cm3": 7e+18, "conduction_bottom_at": "Γ", "distance_to_the_next_conduction_band_eV": 0.05, "hole_mass_mₑ": 0.69, "hole_masses_by_direction_mₑ": {"along b": 0.5, "at 6° from a": 0.55, "at 6° from the normal to the ab plane": 1.9}, "hole_density_of_states_mass_mₑ": 0.77, "effective_density_of_valence_states_at_300_K_per_cm3": 1.7e+19, "valence_top_at": "zone-boundary point k = (0, 1, 0)", "distance_to_the_next_valence_band_eV": 0.14}, "ground_state": {"method": "r²SCAN+rVV10", "program": "dft", "energy_above_hull_meV_per_atom": 103, "magnetic_order": "none"}, "notes_on_the_results": {"notes": ["The remaining notes are on the crystal's structure and ground state.", "The crystal's relaxation moved far from the starting structure.", "Another structure of this formula, one built by analogy with a form of LaCuSe₂, in space group P2_1/c, lies 102 meV per atom below the crystal."]}, "run_times": {"this_property": ["r²SCAN+rVV10 single point with band energies, 2 runs (8 atoms, 45 k-points): 17 s (bands at 31 k-points) and 24 s (bands at 72 k-points) on 4 vCPUs (AMD EPYC).", "r²SCAN+rVV10 single point with band energies, 4 runs (8 atoms, 45 k-points): from 18 s to 23 s (both of those: bands at 320 k-points) on 16 vCPUs (AMD EPYC), summing to 81 s.", "BoltzTraP2, band interpolation and Boltzmann transport (8 atoms, 4 bands, 612 irreducible k-points): 26 s on 4 vCPUs (Intel Xeon).", "Together these used 26 vCPU-minutes."]}}